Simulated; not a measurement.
{"formula": "Ag6Sn5", "space_group": "C2/c", "property": "electric field gradients and quadrupole couplings", "method": {"name": "r²SCAN", "program": "dft", "known_error": "In our tests on 74 crystals, 83 quadrupole couplings of various elements lay typically 10% from the measured ones, and within 25% four times in five, though small ones can be far off."}, "notes": ["The gradients are for atoms at rest. Vzz is the tensor's principal value of largest size. A site's number counts its element's sites in the structure's order.", "Spin–orbit coupling is left out, which can move the gradients at and beside Sn. In our tests it moved some heavy elements' by next to nothing, and Bi's in Bi₂Se₃ by over half.", "The remaining notes are on the crystal's structure and ground state.", "r²SCAN puts grey tin, the reference for Sn, about 0.1 eV per atom too far below white tin, the metal (against the real difference in Mehl et al., arXiv:2010.07168). So a metal's formation energy can be about 0.1 eV too high for each Sn atom, as our fit to measured intermetallics also finds, with a wide scatter. That changes its energy above the hull only where elemental Sn is a competing phase."], "caution": "Some of these results are doubtful; see the notes after them.", "structure": {"cell": {"a": 12.071, "b": 7.886, "c": 10.517, "beta": 100.14}, "sites": [["Ag", "4a", 0, 0, 0], ["Ag", "4e", 0, 0.1582, 0.25], ["Ag", "8f", 0.1008, 0.4748, 0.2016], ["Ag", "8f", 0.1949, 0.0122, 0.8906], ["Sn", "4e", 0, 0.7952, 0.25], ["Sn", "8f", 0.1159, 0.33, 0.4733], ["Sn", "8f", 0.2163, 0.157, 0.1434]], "relaxed_in": "r²SCAN", "starting_structure": "a guess, made by putting other elements into another crystal's structure, and relaxing or resizing it with learned potentials"}, "values": {"sites": {"Ag1": {"Vzz_1e21_V_per_m2": -4.75, "asymmetry": 0.49, "Vzz_axis": "at 15° to its shortest bond (to Ag)"}, "Ag2": {"Vzz_1e21_V_per_m2": 1.79, "asymmetry": 0.45, "Vzz_axis": "at 81° to its shortest bond (to Sn)"}, "Ag3": {"Vzz_1e21_V_per_m2": -3.91, "asymmetry": 0.63, "Vzz_axis": "at 16° to its shortest bond (to Ag)"}, "Ag4": {"Vzz_1e21_V_per_m2": -3.11, "asymmetry": 0.36, "Vzz_axis": "towards a neighbouring Ag"}, "Sn1": {"Vzz_1e21_V_per_m2": -10.7, "asymmetry": 0.19}, "Sn2": {"Vzz_1e21_V_per_m2": -9.93, "asymmetry": 0.1}, "Sn3": {"Vzz_1e21_V_per_m2": 2.82, "asymmetry": 0.65}}}, "ground_state": {"method": "r²SCAN", "program": "dft", "energy_above_hull_meV_per_atom": 94, "magnetic_order": "none"}, "notes_on_the_results": {"notes": ["By Löwdin's projections, Ag1's d orbitals hold 9.81 electrons, and dxy + dx²−y² − (dxz + dyz)/2 − dz² is 0.00, with z along the axis of Vzz; Ag3's d orbitals hold 9.79 electrons, and dxy + dx²−y² − (dxz + dyz)/2 − dz² is −0.01, with z along the axis of Vzz; Ag4's d orbitals hold 9.77 electrons, and dxy + dx²−y² − (dxz + dyz)/2 − dz² is −0.01, with z along the axis of Vzz. These counts move charge from anions to cations, so they compare only between sites with like neighbours, and to about 0.03 electron. A positive imbalance makes Vzz more positive, but uneven p orbitals, which aren't counted, often outweigh it.", "At Sn1, Sn2 and Sn3, a coarser mesh of k-points may change the gradient by up to a quarter, or by 0.04 × 10²¹ V/m² where it is small."]}, "run_times": {"this_property": ["r²SCAN single point with electric field gradients, 2 runs (22 atoms): 51 s (192 k-points) and 86 s (384 k-points) on 16 vCPUs (Intel Xeon).", "r²SCAN single point (22 atoms, 192 k-points): 61 s on 16 vCPUs (Intel Xeon).", "Together these used 53 vCPU-minutes."]}}